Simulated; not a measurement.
{"formula": "Pd8GeP2", "space_group": "C2/m", "property": "electric field gradients and quadrupole couplings", "method": {"name": "r²SCAN", "program": "dft", "known_error": "In our tests on 74 crystals, 83 quadrupole couplings of various elements lay typically 10% from the measured ones, and within 25% four times in five, though small ones can be far off."}, "notes": ["The gradients are for atoms at rest. Vzz is the tensor's principal value of largest size. A coupling is the size of eQVzz/h, for the isotope's tabulated quadrupole moment Q (Stone, IAEA, INDC(NDS)-0833, 2021). A site's number counts its element's sites in the structure's order."], "caution": "Some of these results are doubtful; see the notes after them.", "structure": {"cell": {"a": 14.473, "b": 4.055, "c": 5.917, "beta": 111.95}, "sites": [["Pd", "4i", 0.0917, 0, 0.4699], ["Pd", "4i", 0.1795, 0, 0.9784], ["Pd", "4i", 0.3065, 0, 0.6802], ["Pd", "4i", 0.4644, 0, 0.2036], ["Ge", "2a", 0, 0, 0], ["P", "4i", 0.3267, 0, 0.3154]], "relaxed_in": "r²SCAN", "starting_structure": "a calculated one from the Alexandria database"}, "values": {"sites": {"Pd1": {"Vzz_1e21_V_per_m2": null}, "Pd2": {"Vzz_1e21_V_per_m2": null}, "Pd3": {"Vzz_1e21_V_per_m2": null}, "Pd4": {"Vzz_1e21_V_per_m2": null}, "Ge": {"Vzz_1e21_V_per_m2": 7.17, "asymmetry": 0.11, "Vzz_axis": "at 88° to its shortest bond (to Pd)", "isotope": "73Ge", "quadrupole_coupling_size_MHz": 34.0, "highest_NQR_line_MHz": 5.66}, "P": {"Vzz_1e21_V_per_m2": 2.33, "asymmetry": 0.36}}}, "ground_state": {"method": "r²SCAN", "program": "dft", "energy_above_hull_meV_per_atom": 41, "magnetic_order": "none"}, "notes_on_the_results": {"notes": ["In 10²¹ V/m², Vzz comes out as −4.83 (asymmetry 0.09) at Pd1, −2.15 (asymmetry 0.98) at Pd2, +4.41 (asymmetry 0.17) at Pd3 and +5.85 (asymmetry 0.38) at Pd4. That isn't given as a value, since it's what is left of large parts that cancel, on which our codes have disagreed.", "By Löwdin's projections, Ge's p orbital along the axis of Vzz holds 0.92 electrons, and the two across it 0.99 each on average. These counts move charge from anions to cations, so they compare only between sites with like neighbours, and to about 0.03 electron. In our tests an imbalance of under 0.2 electron followed the gradient poorly.", "At P, a coarser mesh of k-points may change the gradient by up to a quarter, or by 0.04 × 10²¹ V/m² where it is small.", "Where the asymmetry is near 1, Vzz's sign and axis say little."]}, "run_times": {"this_property": ["r²SCAN single point with electric field gradients, 2 runs (11 atoms): 15 s (560 k-points) and 31 s (1,296 k-points) on 16 vCPUs (AMD EPYC).", "r²SCAN single point (11 atoms, 560 k-points): 21 s on 16 vCPUs (AMD EPYC).", "Together these used 18 vCPU-minutes."]}}